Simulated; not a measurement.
{"series": "Permittivity and gap: rutile TiO₂ with 1 Al for Ti and 1 interstitial H in 8 formula units, in the lowest arrangement found, as a (110) film clamped to the lattice of an electrode", "what_changes": "the electrode", "about": "These values are gathered from the members' own records, and the series may have further members that aren't given here. A pair of members is compared in the methods that have both. The methods disagree on it if two put it in opposite orders, each by more than any stated margin, and it's otherwise too close to tell if one is within that margin. Signs are counted likewise. A percentage is null where the mean size is within the margin. Agreement between methods doesn't show that they're right.", "quantities": [{"quantity": "1000 over the static permittivity normal to the film", "methods_and_checks": ["DFT in VASP at 0 K, in small ordered cells, from structures that the learned potential PET-MAD proposed. Each functional has its own relaxations. A ferroelectric cell's permittivity is that of one frozen domain. So a dopant or strain that makes it more polar can lower it here, and yet raise it at room temperature, by bringing the Curie point nearer. No such permittivity has a check against measurements. Of the checks against measurements that bear on such cells, r²SCAN+rVV10 passed 1 and missed 4, as the members' records say. It missed the check of changes with doping and alloying. A doped cell is one arrangement in one shape of cell, either of which can decide the sign of a change. Undoped rutile TiO₂ is much too soft here. Its permittivity in r²SCAN+rVV10 is about 270 along a and 440 along c, against a measured 90 and 167 at room temperature, and 115 and 251 at 4 K (Samara and Peercy). So it probably turns polar too readily with strain or dopants. In PBEsol even the stress-free crystal distorts, by its vibration at (½, ½, ¼), which the real one doesn't."], "members": [{"member": "IrO₂", "note": "By formal charges, its ions' shifts give a polarisation in µC/cm² of 33.6 in r²SCAN+rVV10, 37.1 in PBEsol and 34 in the LDA. Its own record lists a doubt.", "r²SCAN+rVV10": 11.0, "PBEsol": 12.7, "LDA": 13.5}, {"member": "MoO₂", "note": "By formal charges, its ions' shifts give a polarisation in µC/cm² of 13.6 in r²SCAN+rVV10, 13.7 in PBEsol and 12.7 in the LDA.", "r²SCAN+rVV10": 20.1, "PBEsol": 18.6, "LDA": 20.6}, {"member": "RuO₂", "note": "By formal charges, its ions' shifts give a polarisation in µC/cm² of 23 in r²SCAN+rVV10, 25.7 in PBEsol and 21.6 in the LDA. Its own record lists a doubt.", "r²SCAN+rVV10": 4.7, "PBEsol": 7.5, "LDA": 8.3}, {"member": "SnO₂", "note": "By formal charges, its ions' shifts give a polarisation in µC/cm² of 17.2 in r²SCAN+rVV10, 19.5 in PBEsol and 21.4 in the LDA. Its own record lists a doubt.", "r²SCAN+rVV10": 18.5, "PBEsol": 17.2, "LDA": 18.3}], "agreement": {"margin": 0.4, "all methods": {"on_each_member's_sign": {"agree": 4, "disagree": 0}, "on_each_pair's_order": {"agree": 6, "disagree": 0}}, "PBEsol against r²SCAN+rVV10": {"on_each_member's_sign": {"agree": 4, "disagree": 0}, "on_each_pair's_order": {"agree": 6, "disagree": 0}, "mean_difference": 0.425, "mean_absolute_difference_as_percent_of_the_mean_size": 13.4, "mean_absolute_difference_in_changes_between_members_as_percent_of_their_mean_size": 29.6}, "LDA against r²SCAN+rVV10": {"on_each_member's_sign": {"agree": 4, "disagree": 0}, "on_each_pair's_order": {"agree": 6, "disagree": 0}, "mean_difference": 1.6, "mean_absolute_difference_as_percent_of_the_mean_size": 12.5, "mean_absolute_difference_in_changes_between_members_as_percent_of_their_mean_size": 25.0}}}, {"quantity": "1000 over the mean static permittivity", "methods_and_checks": ["DFT in VASP at 0 K, in small ordered cells, from structures that the learned potential PET-MAD proposed. Each functional has its own relaxations. A ferroelectric cell's permittivity is that of one frozen domain. So a dopant or strain that makes it more polar can lower it here, and yet raise it at room temperature, by bringing the Curie point nearer. No such permittivity has a check against measurements. Of the checks against measurements that bear on such cells, r²SCAN+rVV10 passed 1 and missed 4, as the members' records say. It missed the check of changes with doping and alloying. A doped cell is one arrangement in one shape of cell, either of which can decide the sign of a change. Undoped rutile TiO₂ is much too soft here. Its permittivity in r²SCAN+rVV10 is about 270 along a and 440 along c, against a measured 90 and 167 at room temperature, and 115 and 251 at 4 K (Samara and Peercy). So it probably turns polar too readily with strain or dopants. In PBEsol even the stress-free crystal distorts, by its vibration at (½, ½, ¼), which the real one doesn't."], "members": [{"member": "IrO₂", "note": "By formal charges, its ions' shifts give a polarisation in µC/cm² of 33.6 in r²SCAN+rVV10, 37.1 in PBEsol and 34 in the LDA. Its own record lists a doubt.", "r²SCAN+rVV10": 14.0, "PBEsol": 15.7, "LDA": 15.3}, {"member": "MoO₂", "note": "By formal charges, its ions' shifts give a polarisation in µC/cm² of 13.6 in r²SCAN+rVV10, 13.7 in PBEsol and 12.7 in the LDA.", "r²SCAN+rVV10": 20.0, "PBEsol": 18.2, "LDA": 18.6}, {"member": "RuO₂", "note": "By formal charges, its ions' shifts give a polarisation in µC/cm² of 23 in r²SCAN+rVV10, 25.7 in PBEsol and 21.6 in the LDA. Its own record lists a doubt.", "r²SCAN+rVV10": 6.7, "PBEsol": 8.7, "LDA": 8.3}, {"member": "SnO₂", "note": "By formal charges, its ions' shifts give a polarisation in µC/cm² of 17.2 in r²SCAN+rVV10, 19.5 in PBEsol and 21.4 in the LDA. Its own record lists a doubt.", "r²SCAN+rVV10": 18.2, "PBEsol": 18.0, "LDA": 18.1}], "agreement": {"margin": 0.4, "all methods": {"on_each_member's_sign": {"agree": 4, "disagree": 0}, "on_each_pair's_order": {"agree": 5, "disagree": 0, "too_close_to_tell": 1}}, "PBEsol against r²SCAN+rVV10": {"on_each_member's_sign": {"agree": 4, "disagree": 0}, "on_each_pair's_order": {"agree": 5, "disagree": 0, "too_close_to_tell": 1}, "mean_difference": 0.425, "mean_absolute_difference_as_percent_of_the_mean_size": 9.7, "mean_absolute_difference_in_changes_between_members_as_percent_of_their_mean_size": 30.2}, "LDA against r²SCAN+rVV10": {"on_each_member's_sign": {"agree": 4, "disagree": 0}, "on_each_pair's_order": {"agree": 6, "disagree": 0}, "mean_difference": 0.35, "mean_absolute_difference_as_percent_of_the_mean_size": 7.5, "mean_absolute_difference_in_changes_between_members_as_percent_of_their_mean_size": 23.6}}}, {"quantity": "the permittivity between fields of ±1 MV/cm normal to the film", "methods_and_checks": ["DFT in VASP at 0 K, in small ordered cells, from structures that the learned potential PET-MAD proposed. Each functional has its own relaxations. Of the checks against measurements that bear on such cells, r²SCAN+rVV10 passed none and missed 1, as the members' records say. A doped cell is one arrangement in one shape of cell, either of which can decide the sign of a change."], "members": [{"member": "IrO₂", "note": "Its own record lists a doubt.", "r²SCAN+rVV10": 91.6, "PBEsol": 80.8, "LDA": 75.5}, {"member": "MoO₂", "r²SCAN+rVV10": 50.2, "PBEsol": 54.8, "LDA": 48.5}, {"member": "RuO₂", "note": "The field switches it in PBEsol. Its own record lists a doubt.", "r²SCAN+rVV10": 151.0, "PBEsol": 156.0, "LDA": 134.0}, {"member": "SnO₂", "note": "Its own record lists a doubt.", "r²SCAN+rVV10": 52.7, "PBEsol": 58.8, "LDA": 52.3}], "agreement": {"margin": 4.0, "all methods": {"on_each_member's_sign": {"agree": 4, "disagree": 0}, "on_each_pair's_order": {"agree": 5, "disagree": 0, "too_close_to_tell": 1}}, "PBEsol against r²SCAN+rVV10": {"on_each_member's_sign": {"agree": 4, "disagree": 0}, "on_each_pair's_order": {"agree": 5, "disagree": 0, "too_close_to_tell": 1}, "mean_difference": 1.22, "mean_absolute_difference_as_percent_of_the_mean_size": 7.7, "mean_absolute_difference_in_changes_between_members_as_percent_of_their_mean_size": 15.0}, "LDA against r²SCAN+rVV10": {"on_each_member's_sign": {"agree": 4, "disagree": 0}, "on_each_pair's_order": {"agree": 5, "disagree": 0, "too_close_to_tell": 1}, "mean_difference": -8.8, "mean_absolute_difference_as_percent_of_the_mean_size": 10.2, "mean_absolute_difference_in_changes_between_members_as_percent_of_their_mean_size": 18.8}}}, {"quantity": "the gap, in eV", "methods_and_checks": ["DFT in VASP at 0 K, in small ordered cells, from structures that the learned potential PET-MAD proposed. Each functional has its own relaxations, but for the hybrids and any G₀W₀, which are on the r²SCAN+rVV10 structures. Of the checks against measurements that bear on such cells, HSE06 passed 1 and missed none, as the members' records say. A doped cell is one arrangement in one shape of cell, either of which can decide the sign of a change."], "members": [{"member": "IrO₂", "note": "Its own record lists a doubt.", "r²SCAN+rVV10": 2.62, "PBEsol": 2.28, "LDA": 2.28, "HSE06": 3.81, "dielectric-dependent hybrid": 3.61}, {"member": "MoO₂", "r²SCAN+rVV10": 2.73, "PBEsol": 2.34, "LDA": 2.3, "HSE06": 3.92, "dielectric-dependent hybrid": 3.82}, {"member": "RuO₂", "note": "Its own record lists a doubt.", "r²SCAN+rVV10": 2.56, "PBEsol": 2.22, "LDA": 2.2, "HSE06": 3.75, "dielectric-dependent hybrid": 3.52}, {"member": "SnO₂", "note": "Its own record lists a doubt.", "r²SCAN+rVV10": 2.72, "PBEsol": 2.43, "LDA": 2.4, "HSE06": 3.93, "dielectric-dependent hybrid": 3.84}], "agreement": {"margin": 0.02, "all methods": {"on_each_member's_sign": {"agree": 4, "disagree": 0}, "on_each_pair's_order": {"agree": 4, "disagree": 0, "too_close_to_tell": 2}}, "PBEsol against r²SCAN+rVV10": {"on_each_member's_sign": {"agree": 4, "disagree": 0}, "on_each_pair's_order": {"agree": 5, "disagree": 0, "too_close_to_tell": 1}, "mean_difference": -0.34, "mean_absolute_difference_as_percent_of_the_mean_size": 12.8, "mean_absolute_difference_in_changes_between_members_as_percent_of_their_mean_size": 49.2}, "LDA against r²SCAN+rVV10": {"on_each_member's_sign": {"agree": 4, "disagree": 0}, "on_each_pair's_order": {"agree": 4, "disagree": 0, "too_close_to_tell": 2}, "mean_difference": -0.363, "mean_absolute_difference_as_percent_of_the_mean_size": 13.6, "mean_absolute_difference_in_changes_between_members_as_percent_of_their_mean_size": 57.4}, "HSE06 against r²SCAN+rVV10": {"on_each_member's_sign": {"agree": 4, "disagree": 0}, "on_each_pair's_order": {"agree": 5, "disagree": 0, "too_close_to_tell": 1}, "mean_difference": 1.19, "mean_absolute_difference_as_percent_of_the_mean_size": 45.0, "mean_absolute_difference_in_changes_between_members_as_percent_of_their_mean_size": 9.8}, "dielectric-dependent hybrid against r²SCAN+rVV10": {"on_each_member's_sign": {"agree": 4, "disagree": 0}, "on_each_pair's_order": {"agree": 5, "disagree": 0, "too_close_to_tell": 1}, "mean_difference": 1.04, "mean_absolute_difference_as_percent_of_the_mean_size": 39.1, "mean_absolute_difference_in_changes_between_members_as_percent_of_their_mean_size": 95.1}}}]}